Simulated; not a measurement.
{"formula": "CsPO3", "space_group": "Pnma", "property": "Seebeck coefficient against doping and temperature", "of": {"carriers": "holes"}, "method": {"name": "Boltzmann equation at a constant relaxation time, on HSE06's bands with spin–orbit coupling, as our own script fitted them to its levels and r²SCAN's", "program": "The DFT code and BoltzTraP2 26.3.1", "known_error": "In our only tests with gaps over 1 eV in r²SCAN, on three oxides and TiCoSb, whose gaps reach 2.2 eV, it fell short of all 14 measured coefficients, typically by a third. Our checks add no k-points between the lines that a note describes, so a value can occasionally be off by several times what they show, above all where many bands cross near an edge, as in a supercell."}, "notes": ["Each mass is that of one parabolic band with as many holes and the same conductivity or Seebeck coefficient.", "The values without an axis are for grains of all orientations side by side.", "While one sign of carrier conducts, the coefficient depends on how the relaxation time changes with energy, and not on its length. The second set of values has scattering in proportion to the density of states, which in doped crystals missed measurements by more, nearly always falling short, and sometimes had the wrong sign.", "Doping only moves the Fermi level in the static crystal's bands, which is crude at 10²¹ per cm³. Phonon drag and polarons are left out, and whether the crystal can be so doped or so heated isn't calculated.", "The remaining notes are on the crystal's structure and ground state.", "The gap in r²SCAN is typically 20 to 30% too narrow, by our tests."], "caution": "Some of these results are doubtful; see the notes after them.", "values": {"net_doping_per_cm3": [1e+18, 1e+19, 1e+20, 1e+21], "seebeck_coefficient_microvolt_per_K": {"300 K": [741, 543, 346, 161], "600 K": [812, 614, 416, 219], "900 K": [840, 642, 444, 245]}, "seebeck_coefficient_with_scattering_by_density_of_states_microvolt_per_K": {"300 K": [677, 479, 283, 104], "600 K": [783, 585, 388, 198], "900 K": [845, 646, 449, 256]}, "seebeck_coefficient_by_axis_microvolt_per_K": {"a": {"300 K": [748, 550, 355, 180], "600 K": [845, 646, 448, 254], "900 K": [869, 670, 472, 273]}, "b": {"300 K": [736, 538, 340, 148], "600 K": [791, 593, 394, 194], "900 K": [820, 622, 423, 224]}, "c": {"300 K": [null, null, null, null], "600 K": [null, null, null, null], "900 K": [null, null, null, null]}}, "conductivity_over_relaxation_time_1e18_per_ohm_m_s": {"300 K": [0.004, 0.04, 0.39, 3.4], "600 K": [0.0023, 0.023, 0.23, 2.1], "900 K": [0.0017, 0.017, 0.17, 1.6]}, "conductivity_over_relaxation_time_by_axis_1e18_per_ohm_m_s": {"a": {"300 K": [0.0035, 0.035, 0.34, 3.0], "600 K": [0.0025, 0.025, 0.25, 2.3], "900 K": [0.0021, 0.021, 0.2, 2.0]}, "b": {"300 K": [0.0053, 0.053, 0.52, 4.4], "600 K": [0.0028, 0.028, 0.27, 2.4], "900 K": [0.0018, 0.018, 0.18, 1.6]}, "c": {"300 K": [null, null, null, null], "600 K": [null, null, null, null], "900 K": [null, null, null, null]}}, "fermi_level_below_the_valence_band_top_eV": {"300 K": [-0.16, -0.1, -0.04, 0.03], "600 K": [-0.39, -0.27, -0.15, -0.03], "900 K": [-0.64, -0.46, -0.28, -0.09]}, "conductivity_mass_in_electron_masses": {"300 K": [7.1, 7.1, 7.2, 8.4], "600 K": [12, 12, 12, 13], "900 K": [17, 17, 17, 18]}, "seebeck_mass_in_electron_masses": {"300 K": [6.8, 6.8, 6.8, 6.8], "600 K": [5.9, 5.9, 5.9, 5.7], "900 K": [4.9, 4.9, 4.9, 4.7]}, "highest_power_factor_over_relaxation_time_1e10_W_per_m_K2_s": {"300 K": 8.8, "600 K": 10, "900 K": 9.4}, "doping_at_that_power_factor_per_cm3": {"300 K": 9e+20, "600 K": 1e+21, "900 K": 1e+21}, "seebeck_coefficient_at_that_power_factor_microvolt_per_K": {"300 K": 172, "600 K": 219, "900 K": 245}, "gap_of_these_bands_eV": 6.64}, "structure": {"cell": {"a": 4.588, "b": 6.522, "c": 13.247}, "sites": [["Cs", "4c", 0.2164, 0.25, 0.0969], ["P", "4c", 0.334, 0.25, 0.8219], ["O", "4c", 0.1724, 0.25, 0.7137], ["O", "8d", 0.2212, 0.5531, 0.3753]], "relaxed_in": "r²SCAN", "starting_structure": "a calculated one from the Materials Cloud three-dimensional crystals database, as copied in the data set Massive Atomic Diversity"}, "ground_state": {"method": "r²SCAN", "program": "dft", "energy_above_hull_meV_per_atom": 13, "magnetic_order": "none"}, "notes_on_the_results": {"notes": ["The holes are so heavy that they may hop rather than move in bands, which the calculation assumes.", "The bands are r²SCAN's, corrected by a fit to HSE06's own levels at 36 k-points. Near the edges the fit misses a point that is left out of it by about 1 meV, on average.", "The bands have a gap of 6.64 eV, against a gap of 5.61 eV in r²SCAN with spin–orbit coupling.", "The sums count the calculated bands' states within 1.2 eV of the band edges, with BoltzTraP2's limit on the Fermi function's argument (fd._FD_XMAX) set to 60. For the second set, our script finds the mean squared velocity at each energy in bins of 0.005 meV, on up to eight randomly shifted k-meshes.", "BoltzTraP2 interpolated the bands from 423 k-points that symmetry leaves distinct, and misses further points near the edges by about 1 meV. The crystal's lattice planes lie up to 13.2 Å apart, so each k-point near a band edge was put on a line of 16 across the zone, at right angles to those planes. As a check, the sums were repeated with lines of half as many, and with a Fourier series that is smoother from one line to the next, each time with other random shifts. That changes the given tables of Seebeck coefficients and conductivities by 3% or less, with a coefficient's size taken as at least 86 μV/K and at most 500. Any that it changes by over 5%, or doesn't give, is null, as is an axis's coefficient wherever its conductivity is. So is any mass or power factor that rests on one, or itself changes by over 10%, or whose best doping isn't settled.", "The highest power factor is sought among the dopings of 10¹⁷ to 10²¹ per cm³ that give the coefficient the carriers' own sign, and leave the Fermi level within 0.5 eV of the gap. At 600 and 900 K it is still rising at one of those limits.", "The remaining notes are on the crystal's structure and ground state.", "The crystal lies 13 meV per atom above another structure of this formula, one from the Materials Project in space group P2_1/c."]}, "run_times": {"this_property": ["r²SCAN+SOC single point with band energies, 4 runs (20 atoms, 24 k-points): from 11 s (bands at 6 k-points) to 44 s (bands at 75 k-points) on 16 vCPUs (AMD EPYC), summing to 92 s.", "Gaussian-process model of a hybrid's correction to the bands, 3 runs: 1 to 2 s each on 4 vCPUs (AMD EPYC), summing to 4 s.", "HSE06+SOC single point with band energies, 2 runs (20 atoms, 12 k-points, light settings): 5.3 min (bands at 18 k-points) and 5.3 min (bands at 12 k-points) on 16 vCPUs (Intel Xeon).", "r²SCAN+SOC single point with band energies, 3 runs (20 atoms, 24 k-points, bands at 110 k-points): 54 s to 2.7 min each on 16 vCPUs (Intel Xeon), summing to 5.5 min.", "BoltzTraP2, band interpolation and Boltzmann transport, 3 runs (20 atoms, 14 bands): from 14 s (227 irreducible k-points) to 24 s (423 irreducible k-points) on 4 vCPUs (AMD EPYC), summing to 60 s.", "Together these used 4.8 vCPU-hours."]}}